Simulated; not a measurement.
{"title": "the dangling bond of (*Si)₂(*SiCl)Si• taking Br from HBr, on Si(100)-(2×1), with one Cl on each dimer atom", "sort": "a dangling bond's halogenation", "process": "chemical etching, by neutral molecules or atoms in a vacuum, with no ions, light or solvent", "equation": "(*Si)₂(*SiCl)Si• + HBr(g) → (*Si)₂(*SiCl)SiBr + H(g)", "notation": "A star marks an atom that is bound to the rest of the solid, a dot a dangling bond, and (g) one molecule or atom in the gas.", "surface": "Si(100)-(2×1), with one Cl on each dimer atom. On the reacting Si atom, Cl was taken off, which leaves a dangling bond.", "molecules": ["HBr, hydrogen bromide"], "series": [{"series": "A dangling bond takes a halogen from a molecule (the surface: Si(100)-(2×1), with one Cl on each dimer atom; the site: 1; the atom's end groups: none; the atom's bonds to the solid: 3)", "what_changes": "the etchant", "here": "HBr"}, {"series": "A dangling bond takes a halogen from a molecule (the etchant: HBr; the atom's end groups: none; the atom's bonds to the solid: 3)", "what_changes": "the surface and its site", "here": "Si(100)-(2×1), with one Cl on each dimer atom; site 1; (*Si)₂(*SiCl)Si"}], "method": {"slab": "The slab was cut from the bulk crystal, with 7 atomic layers and an H-capped back. The lowest 2 layers and their H are held. For this record DFT relaxed all but the 32 held atoms of the slab's 79 (Si₅₆H₁₆Cl₇), in a periodic cell of 10.87 by 10.87 Å at 90° (1.18 nm²) that is 27.5 Å high.", "dft": "Plane-wave PAW DFT, with a cutoff of 510 eV (around which the plane waves fade out), a 2×2 mesh of k-points shifted from Γ by 0.5 and 0.5 of a step, Gaussian smearing of 0.01 eV and a dipole correction. Each gas is one molecule in a box, at the same cutoff. Structures were converged on r²SCAN+rVV10's own forces, to 0.03 eV/Å unless a doubt says otherwise, by our optimiser, in which a learned potential only chooses the next point. Each energy is then a single point with a search for lower electronic states, magnetic ones included. The values in HSE06-D3(BJ), rev-vdW-DF2 and RPBE are such single points on r²SCAN+rVV10's structures, and not those methods' own minima or saddles. RPBE has no dispersion term, so can put a state that dispersion binds, as it does a large adsorbed molecule, far too high.", "search": "Paths were searched with the potential PET-MAD (PET-MAD-S 1.6, learned from r²SCAN without spin), with D3(BJ) added. From 1 choice of reacting atoms it relaxed 107 poses with the bonds half made, tried to climb from 13 of them to saddles, and drove the bonds from 26 other starts, and found 1 path. One of the lowest paths was then tried in DFT. Each saddle has a negative curvature in DFT, and was followed down on both sides. A lower path, or another reaction altogether, may exist. Any barrier between the gas and the path's start wasn't searched for in DFT. Beside those counts, a second search from 30 new starts, with another learned potential, offered DFT one further path. The path that is given came from it. The lowest product was also sought by a second search, from new starts.", "clusters": "A value “on a cluster” is the slab's in HSE06-D3(BJ), plus the named method's less HSE06-D3(BJ)'s on H10BrSi4, which is cut from each structure around the reacting atoms, with H on its 9 cut bonds. A gas is its own cluster. Those runs are the DFT code's, all-electron and scalar-relativistic, with the functionals in x2c-TZVPPall with added diffuse functions, and with no counterpoise correction. CCSD(T) is on restricted Hartree–Fock orbitals, with a frozen core and frozen natural orbitals, in x2c-TZVPPall, and MP2 adds the step to x2c-QZVPPall with diffuse functions, without extrapolating. Whatever the cluster leaves out, such as most of a molecule's binding by dispersion, stays the hybrid's. As a test of the cut, the change from r²SCAN+rVV10 to HSE06-D3(BJ) in the barrier differs by 0.05 eV between cluster and slab, or 9% of that value.", "zero_point_terms": "They are harmonic, from the vibrations of 6 atoms at and around the reacting bonds, with all the others held."}, "known_errors": ["For five abstractions of H from silanes and germane by H or Br atoms in the gas, whose measured activation energies are 0.03 to 0.22 eV, r²SCAN+rVV10 and HSE06-D3(BJ) gave no barrier, and CCSD(T) on r²SCAN+rVV10's paths was 67% too low, so all missed our mark.", "In a random 44 steps with a whole barrier, a harder search from another seed moved that by a mean 0.04 eV (3%), and lowered no highest saddle by over 0.05 eV, but in two it found only a barrier 0.3 or 0.5 eV (5 or 48%) higher. Of eight with a partial or stray path, it lowered one by 1.05 eV (75% of those barriers' mean). Of 11 with no barrier, it gave a saddle in one. ", "Energies are electronic ones, extrapolated to no smearing, with no zero-point, thermal or entropy terms and no spin–orbit coupling. They hold for this slab and coverage, and the slab's size wasn't varied for this case."], "doubts": ["Semilocal DFT spreads an unpaired electron too widely, which usually lowers a radical's barriers, and can remove them."], "reacting_bonds": {"mechanism_searched": "The reacting Si atom takes Br from the molecule, whose rest leaves as a radical. Its taking H instead wasn't searched, and may be easier.", "site_and_mechanism": "directly", "bonds_to_form": ["Si49–Br80"], "bonds_to_break": ["Br80–H81"]}, "outcome": "One saddle was found on the path.", "values": [{"quantity": "barrier", "definition": "The energy of the saddle less that of the path's start.", "eV": {"r²SCAN+rVV10": 0.56, "CCSD(T) on a cluster": 0.78, "HSE06-D3(BJ)": 0.68, "rev-vdW-DF2": 0.65, "RPBE": 0.77, "ωB97M-V on a cluster": 0.81}, "agreement": "The slab's 3 methods with dispersion span 0.12 eV, or 21% of r²SCAN+rVV10's value.", "zero_point_term_to_add_eV": {"r²SCAN+rVV10": -0.14}}, {"quantity": "saddle's energy from the gas", "definition": "The energy of the saddle less that of the reactants apart. It's negative where the saddle lies below the gas's level.", "eV": {"r²SCAN+rVV10": 0.31, "CCSD(T) on a cluster": 0.53, "HSE06-D3(BJ)": 0.36, "rev-vdW-DF2": 0.38, "RPBE": 0.83, "ωB97M-V on a cluster": 0.52}, "agreement": "The slab's 3 methods with dispersion agree on the sign, and span 0.07 eV, or 23% of r²SCAN+rVV10's value. RPBE, without dispersion, has the same sign as r²SCAN+rVV10.", "zero_point_term_to_add_eV": {"r²SCAN+rVV10": -0.11}}, {"quantity": "reverse barrier", "definition": "The energy of the saddle less that of the path's end.", "eV": {"r²SCAN+rVV10": 0.07, "CCSD(T) on a cluster": 0.28, "HSE06-D3(BJ)": 0.17, "rev-vdW-DF2": 0.01, "RPBE": 0.04, "ωB97M-V on a cluster": 0.3}, "agreement": "The slab's 3 methods with dispersion span 0.16 eV.", "zero_point_term_to_add_eV": {"r²SCAN+rVV10": -0.01}}, {"quantity": "largest rise", "definition": "Each method's own largest rise from one state to a later one, between the reactants and the products, among the states that it calculated. In r²SCAN+rVV10 it's from the path's start to the products apart.", "eV": {"r²SCAN+rVV10": 0.56, "CCSD(T) on a cluster": 0.78, "HSE06-D3(BJ)": 0.68, "rev-vdW-DF2": 0.72, "RPBE": 0.83, "ωB97M-V on a cluster": 0.81}, "agreement": "The slab's 3 methods with dispersion span 0.16 eV, or 29% of r²SCAN+rVV10's value.", "zero_point_term_to_add_eV": {"r²SCAN+rVV10": -0.16}}, {"quantity": "adsorption energy", "definition": "The energy of the path's start less that of the reactants apart. It's negative where the gas binds, before it reacts. Only places near the reacting sites were searched.", "eV": {"r²SCAN+rVV10": -0.25, "CCSD(T) on a cluster": -0.26, "HSE06-D3(BJ)": -0.32, "rev-vdW-DF2": -0.28, "RPBE": 0.06, "ωB97M-V on a cluster": -0.29}, "agreement": "The slab's 3 methods with dispersion agree on the sign, and span 0.07 eV, or 28% of r²SCAN+rVV10's value. RPBE, without dispersion, has the opposite sign to r²SCAN+rVV10.", "zero_point_term_to_add_eV": {"r²SCAN+rVV10": 0.03}}, {"quantity": "reaction energy", "definition": "The energy of the products apart less that of the reactants apart. It's negative where the step releases energy. The surface after was relaxed from this path's end, and may not be in its lowest form.", "eV": {"r²SCAN+rVV10": 0.31, "CCSD(T) on a cluster": 0.26, "HSE06-D3(BJ)": 0.21, "rev-vdW-DF2": 0.44, "RPBE": 0.72, "ωB97M-V on a cluster": 0.2}, "agreement": "The slab's 3 methods with dispersion agree on the sign, and span 0.23 eV, or 74% of r²SCAN+rVV10's value. RPBE, without dispersion, has the same sign as r²SCAN+rVV10.", "zero_point_term_to_add_eV": {"r²SCAN+rVV10": -0.13}}, {"quantity": "reaction energy before anything leaves", "definition": "The energy of the path's end less that of the reactants apart.", "eV": {"r²SCAN+rVV10": 0.24, "CCSD(T) on a cluster": 0.24, "HSE06-D3(BJ)": 0.19, "rev-vdW-DF2": 0.37, "RPBE": 0.79, "ωB97M-V on a cluster": 0.21}, "agreement": "The slab's 3 methods with dispersion agree on the sign, and span 0.18 eV, or 75% of r²SCAN+rVV10's value. RPBE, without dispersion, has the same sign as r²SCAN+rVV10.", "zero_point_term_to_add_eV": {"r²SCAN+rVV10": -0.1}}, {"quantity": "desorption energy of what leaves", "definition": "The energy of the products apart less that of the path's end. It includes the surface's relaxation afterwards, and no barrier to it was searched for.", "eV": {"r²SCAN+rVV10": 0.08, "CCSD(T) on a cluster": 0.02, "HSE06-D3(BJ)": 0.03, "rev-vdW-DF2": 0.07, "RPBE": -0.07, "ωB97M-V on a cluster": -0.01}, "agreement": "The slab's 3 methods with dispersion agree on the sign, and span 0.05 eV. RPBE, without dispersion, has the opposite sign to r²SCAN+rVV10.", "zero_point_term_to_add_eV": {"r²SCAN+rVV10": -0.03}}], "rate_constants": {"about": "log₁₀ of rates in s⁻¹ over one saddle at one site, by harmonic transition-state theory. Each takes its method's energies, and r²SCAN+rVV10's quantum vibrations of the atoms that the zero-point terms cover, with those under 50 cm⁻¹ raised to that. The spread is that of the methods with dispersion. It isn't the whole error, since tunnelling, other paths, anharmonic motion and the other atoms' entropy are left out. None is given where a barrier is too low for the theory, or from a molecule that the method binds by under 3kT. They haven't been checked against measurements, and aren't rates of growth or etching.", "tables": [{"of": "From the gas over the saddle. It's for a free site and an ideal gas at 1 Torr, and holds while adsorbed molecules mostly desorb again. None is given where they would mostly fill the site.", "rates": [{"celsius": 25, "log10_per_second": {"r²SCAN+rVV10": -0.1, "CCSD(T) on a cluster": -3.7, "HSE06-D3(BJ)": -0.9, "rev-vdW-DF2": -1.2, "RPBE": -8.9, "ωB97M-V on a cluster": -3.6}, "spread_in_decades": 3.6}, {"celsius": 250, "log10_per_second": {"r²SCAN+rVV10": 1.7, "CCSD(T) on a cluster": -0.4, "HSE06-D3(BJ)": 1.2, "rev-vdW-DF2": 1.1, "RPBE": -3.4, "ωB97M-V on a cluster": -0.3}, "spread_in_decades": 2.1}, {"celsius": 600, "log10_per_second": {"r²SCAN+rVV10": 2.8, "CCSD(T) on a cluster": 1.6, "HSE06-D3(BJ)": 2.5, "rev-vdW-DF2": 2.4, "RPBE": -0.2, "ωB97M-V on a cluster": 1.6}, "spread_in_decades": 1.2}]}, {"of": "From the path's start over the saddle. The molecule can desorb instead, so this doesn't rank gases by how readily they react.", "rates": [{"celsius": 25, "log10_per_second": {"r²SCAN+rVV10": 5.6, "CCSD(T) on a cluster": 1.9, "HSE06-D3(BJ)": 3.5, "rev-vdW-DF2": 4.1, "RPBE": null, "ωB97M-V on a cluster": 1.5}, "spread_in_decades": 4.1}, {"celsius": 250, "log10_per_second": {"r²SCAN+rVV10": 8.8, "CCSD(T) on a cluster": 6.7, "HSE06-D3(BJ)": 7.6, "rev-vdW-DF2": 8.0, "RPBE": null, "ωB97M-V on a cluster": 6.5}, "spread_in_decades": 2.3}, {"celsius": 600, "log10_per_second": {"r²SCAN+rVV10": null, "CCSD(T) on a cluster": 9.4, "HSE06-D3(BJ)": 9.9, "rev-vdW-DF2": 10.1, "RPBE": null, "ωB97M-V on a cluster": 9.2}}]}]}, "notes": ["A separate search over sites and conformers found no product of this equation alone that lies more than 0.05 eV below this path's."], "states": {"about": "All of these are r²SCAN+rVV10's, unless a key names another method. An atom's number is its place in the cell, and a bonded neighbour is any atom within about 1.3 times the sum of the covalent radii, which at a saddle can be a mere contact. Energies count from the surface before the step, with any arriving gas far away. An imaginary wavenumber is from DFT's curvature along a direction that the optimiser's model gave, so its size is a lower limit. Stiff vibrations are the harmonic ones above 1300 cm⁻¹, of the atoms around the reacting bonds alone. Bader's charges are left out where their basins were doubtful, and on a slab with covalent bonds between like atoms, where their signs can mislead. Löwdin's are on another scale, and are too positive by the electrons that their orbitals miss, as their mean shows. Atoms' moments are Hirshfeld's. A slab's gap and edges are those of the whole thin slab at its k-points, surface states and underside included, so they aren't the material's own. Those points omit Γ, so they can overstate even the slab's gap, and serve only to compare states. Where a molecule has no bound empty level, its LUMO is a state of its box. The dipole is the whole cell's, and is positive where its positive end is on top.", "in_order": [{"state": "the surface before the step", "is": "a minimum", "bonded_neighbours_Å": {"Si49": "Si41 2.34, Si48 2.34, Si52 2.40"}, "loewdin_charges_e": {"Si49": 0.06, "mean of all atoms": 0.04}, "moments_muB": {"cell": 1.0, "Si49": 0.6}, "gap_eV": {"r²SCAN+rVV10": 1.13, "HSE06-D3(BJ)": 1.47}, "band_edges_from_the_vacuum_eV": {"r²SCAN+rVV10": {"highest_filled": -6.07, "lowest_empty": -4.94}, "HSE06-D3(BJ)": {"highest_filled": -6.31, "lowest_empty": -4.85}}, "dipole_e_Å": -0.62}, {"state": "the arriving gas", "is": "a molecule of HBr", "lengths_Å": {"Br80–H81": 1.42}, "stiff_vibrations_per_cm": [2637], "bonded_neighbours_Å": {"Br80": "H81 1.42", "H81": "Br80 1.42"}, "loewdin_charges_e": {"Br80": -0.14, "H81": 0.22, "mean of all atoms": 0.04}, "homo_lumo_gap_eV": {"r²SCAN+rVV10": 6.8, "HSE06-D3(BJ)": 7.31}}, {"state": "the path's start", "is": "a minimum", "energy_eV": -0.25, "lengths_Å": {"Si49–Br80": 3.37, "Br80–H81": 1.43}, "stiff_vibrations_per_cm": [2510], "bonded_neighbours_Å": {"Si49": "Si41 2.34, Si48 2.34, Si52 2.39", "Br80": "H81 1.43", "H81": "Br80 1.43"}, "loewdin_charges_e": {"Si49": 0.04, "Br80": -0.08, "H81": 0.2, "mean of all atoms": 0.04}, "moments_muB": {"cell": 1.0, "Si49": 0.51}, "gap_eV": {"r²SCAN+rVV10": 0.91, "HSE06-D3(BJ)": 1.23}, "dipole_e_Å": -0.58}, {"state": "the saddle", "is": "a saddle", "energy_eV": 0.31, "lengths_Å": {"Si49–Br80": 2.32, "Br80–H81": 1.92}, "angles_deg": {"H81–Br80–Si49": 168}, "imaginary_wavenumber_per_cm": 349, "bonded_neighbours_Å": {"Si49": "Br80 2.32, Si48 2.35, Si41 2.35, Si52 2.42", "Br80": "Si49 2.32", "H81": "none"}, "loewdin_charges_e": {"Si49": 0.22, "Br80": -0.09, "H81": 0.01, "mean of all atoms": 0.04}, "moments_muB": {"cell": 1.0, "H81": 0.61, "Si49": 0.14, "Br80": 0.12}, "gap_eV": {"r²SCAN+rVV10": 1.48, "HSE06-D3(BJ)": 1.93}, "dipole_e_Å": -0.65}, {"state": "the path's end", "is": "a minimum", "energy_eV": 0.24, "lengths_Å": {"Si49–Br80": 2.22, "Br80–H81": 3.08}, "bonded_neighbours_Å": {"Si49": "Br80 2.22, Si48 2.35, Si41 2.36, Si52 2.42", "Br80": "Si49 2.22", "H81": "none"}, "loewdin_charges_e": {"Si49": 0.28, "Br80": -0.13, "H81": -0.01, "mean of all atoms": 0.04}, "moments_muB": {"cell": 1.0, "H81": 0.89}, "gap_eV": {"r²SCAN+rVV10": 1.5, "HSE06-D3(BJ)": 1.95}, "dipole_e_Å": -0.66}, {"state": "the surface after the step", "is": "a minimum", "lengths_Å": {"Si49–Br80": 2.22}, "bonded_neighbours_Å": {"Si49": "Br80 2.22, Si48 2.36, Si41 2.36, Si52 2.42", "Br80": "Si49 2.22"}, "loewdin_charges_e": {"Si49": 0.29, "Br80": -0.14, "mean of all atoms": 0.04}, "gap_eV": {"r²SCAN+rVV10": 1.5, "HSE06-D3(BJ)": 1.95}, "band_edges_from_the_vacuum_eV": {"r²SCAN+rVV10": {"highest_filled": -6.18, "lowest_empty": -4.68}, "HSE06-D3(BJ)": {"highest_filled": -6.52, "lowest_empty": -4.57}}, "dipole_e_Å": -0.64}, {"state": "the leaving gas", "is": "an atom of H", "bonded_neighbours_Å": {"H81": "none"}, "loewdin_charges_e": {"H81": 0.0, "mean of all atoms": 0.0}, "moments_muB": {"molecule": 1.0, "H81": 1.0}}]}, "structures": {"about": "Positions in Å of the reacting groups and the atoms that hold them, with the vacuum along +z. The minima and saddles are r²SCAN+rVV10's. The slab is periodic in its plane, so two bonded atoms may be printed a cell apart.", "the path's start": "Si41 4.14 6.73 13.72; Si48 1.43 4.02 13.72; Si49 3.24 4.93 14.90; Si52 4.93 3.23 14.93; Br80 2.59 5.36 18.18; H81 1.63 4.36 17.82", "the saddle": "Si41 4.14 6.73 13.73; Si48 1.42 4.01 13.73; Si49 3.23 4.93 14.92; Si52 4.94 3.22 14.93; Br80 2.66 5.49 17.10; H81 1.87 6.15 18.72", "the path's end": "Si41 4.14 6.73 13.73; Si48 1.42 4.01 13.73; Si49 3.22 4.93 14.94; Si52 4.94 3.22 14.94; Br80 2.70 5.47 17.03; H81 2.72 8.21 18.45"}, "run_times": ["r²SCAN+rVV10 relaxation, with the learned potential PET-MAD choosing the steps, 8 runs (79 to 81 atoms): 28 to 174 s each on 16 vCPUs (AMD EPYC).", "r²SCAN+rVV10 single point, with a search for lower electronic states, 11 runs (79 to 81 atoms): 48 to 139 s each on 16 vCPUs (AMD EPYC, Intel Xeon 6975P-C).", "search for the step's paths with the learned potential PET-MAD and D3(BJ) (81 atoms): 1,350 s on 16 vCPUs (AMD EPYC).", "starts for a second search with the learned potential PET-MAD and D3(BJ) (81 atoms): 222 s on 8 vCPUs (AMD EPYC).", "searches for saddles and their ends with a learned potential, and not DFT (81 atoms): 16 s on one shared H100.", "single points on a second search's paths with the learned potential PET-MAD and D3(BJ) (81 atoms): 33 s on 4 vCPUs (Intel Xeon).", "r²SCAN+rVV10 relaxation of a molecule in the DFT code, with the learned potential PET-MAD choosing the steps, 2 runs (1 to 2 atoms): 11 to 36 s each on 8 vCPUs (AMD EPYC).", "r²SCAN+rVV10 single point of a molecule in the DFT code, with a search for lower electronic states, 2 runs (1 to 2 atoms): 13 to 39 s each on 8 vCPUs (AMD EPYC).", "r²SCAN+rVV10 search for saddles and their ends in the DFT code, with the learned potential PET-MAD choosing the steps (81 atoms): 902 s on 16 vCPUs (AMD EPYC).", "search for the lowest product with the learned potential PET-MAD and D3(BJ) (81 atoms): 71 s on 16 vCPUs (AMD EPYC).", "first guesses at the step's saddles with the learned potential PET-MAD and D3(BJ) (81 atoms): 156 s on 16 vCPUs (Intel Xeon).", "relaxations with a learned potential, and not DFT (80 atoms): 16 s on one shared H100.", "checks of the proposed structures with the learned potential PET-MAD and D3(BJ) (81 atoms): 20 s on 8 vCPUs (AMD EPYC).", "rev-vdW-DF2 single point of a molecule in the DFT code, with a search for lower electronic states, 2 runs (1 to 2 atoms): 11 s each on 8 vCPUs (AMD EPYC).", "RPBE single point of a molecule in the DFT code, with a search for lower electronic states, 2 runs (1 to 2 atoms): 6 to 8 s each on 8 vCPUs (AMD EPYC).", "HSE06-D3(BJ) single point of a molecule in the DFT code, with a search for lower electronic states, 2 runs (1 to 2 atoms): 8 to 15 s each on 8 vCPUs (AMD EPYC).", "rev-vdW-DF2 single point, with a search for lower electronic states (79 atoms): 71 s on 16 vCPUs (AMD EPYC).", "RPBE single point, with a search for lower electronic states (79 atoms): 48 s on 16 vCPUs (AMD EPYC).", "HSE06-D3(BJ) single point, with a search for lower electronic states (79 atoms): 17 s on one H200.", "rev-vdW-DF2 single points on 4 structures in the DFT code, with a search for lower electronic states (81 atoms): 191 s on 16 vCPUs (AMD EPYC).", "RPBE single points on 4 structures in the DFT code, with a search for lower electronic states (81 atoms): 189 s on 16 vCPUs (AMD EPYC).", "HSE06-D3(BJ) single points on 4 structures in the DFT code, with a search for lower electronic states (81 atoms): 111 s on one H200.", "r²SCAN+rVV10 force constants by finite differences in the DFT code, 5 runs (79 to 81 atoms): 164 to 489 s each on 16 vCPUs (AMD EPYC).", "r²SCAN+rVV10 force constants by finite differences in the DFT code, 2 runs (1 to 2 atoms): 19 to 29 s each on 8 vCPUs (AMD EPYC).", "single points of a molecule or a capped cluster in HSE06-D3(BJ), ωB97M-V, r²SCAN+rVV10, in a triple-zeta basis, in the DFT code, 7 runs (1 to 15 atoms): 4 to 17 s each on 8 vCPUs (AMD EPYC).", "CCSD(T) of a molecule or a capped cluster in a triple-zeta basis, with MP2 in a quadruple-zeta one, in the DFT code, 3 runs (1 to 13 atoms): 3 to 158 s each on 8 vCPUs (AMD EPYC).", "CCSD(T) of a molecule or a capped cluster in a triple-zeta basis, with MP2 in a quadruple-zeta one, in the DFT code, 4 runs (14 to 15 atoms): 25 to 88 s each on 16 vCPUs (AMD EPYC)."]}